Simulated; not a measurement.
{"material": "amorphous Al₁O₁.₂₉N₀.₁₄ on monolayer WSe₂", "family": "amorphous insulators on monolayer channels", "design": {"channel": "WSe2", "host": "Al", "guest": null, "share": 0.5, "nitrogen": 0.1}, "what": "one periodic stack of amorphous Al₁O₁.₂₉N₀.₁₄ and monolayer WSe₂, with two interfaces", "formula": "Al61W12H8N9O82Se24", "method": "A stack is periodic, with one perfect trigonal prismatic sheet of 12 formula units between the two faces of a film of the insulator. The film was melted and quenched alone by the learned potential PET-MAD, with every mass set to 25 u, and four hydrogens on each face, which extra anions balance (two H₂O in an oxide). Restraints kept it within 21 Å, the anions apart, and each hydrogen on an anion near its face. That potential, with D3's dispersion, laid the sheet on the film and set the stack's height. Then r²SCAN+rVV10 relaxed its atoms for up to about eight steps at Γ, and r²SCAN at one other k-point lined up the sheet and the film's middle by the potentials at their atoms. The insulator's edges are medians over 6 cells of the glass alone, which PET-MAD quenched and r²SCAN relaxed. They are from PBE0 with 1/ε∞ of exact exchange, in one snapshot of PET-MAD's zero-point and 300 K vibrations. The sheet is cut from the 2H crystal, as r²SCAN+rVV10 relaxes that. Its edges are the free sheet's in HSE06, each moved as spin–orbit coupling moves r²SCAN's. The code is our DFT code, but for the crystal, the spin–orbit shifts and the glass's ε∞, which are VASP's.", "check_against_measurements": {"summary": "This method failed its check, against 20 barriers for holes by photoemission on MoS₂ and WS₂ of one or more layers. A change of insulator was 1.31 eV off (root mean square), where 0.5 was allowed and predicting no change gives 1.28. The values were 1.0 eV off, and the worst, one each of TiO₂ and ZnO, 2.5 eV. Three changes of channel on silica were 0.95 eV off, against 0.57. Six conduction edges by internal photoemission were from 0.4 eV too low to 1.4 eV too high. These figures are from before hydrogen was tethered to the anions in the melt. The channel's gap, which the barrier for electrons subtracts, is unchecked, as are the density, the permittivity and the bonds.", "properties": {}}, "caveats": ["The barriers rest on the dipoles of the film's faces, which the potential and the assumed amount of hydrogen set, and the standard errors leave that out. The potential feels no long-range field, and nothing keeps a film unpolarised. So a stack's barriers are for the film's middle, between faces whose own can differ by 2 eV. An insulator that is grown on a sheet may meet it quite differently, and its screening of the sheet's gap isn't included.", "A stack has a gap if r²SCAN gives it over 0.3 eV at its one k-point. The others are averaged in, and the mean is unsound if they are the majority.", "By our own rule, a cell is partly crystallised if its cations' strongest Bragg peak is over half a perfect crystal's. Glassy ones have 0.15 to 0.4 of it, and some lie between.", "The hybrid's gaps of these glasses can miss those of real films by about 2 eV either way. Silica's is 9.9 eV against a measured 8.9 (Afanas'ev and Stesmans, 2000).", "The quick quench leaves defects in some films, such as molecules of water, or silicon with under four anions."], "this_stack": {"electron_barrier_ev": 0.727, "hole_barrier_ev": 3.99, "r2scan_gap_at_one_k_point_ev": 2.242}, "mean_of_all_stacks": {"electron_barrier_ev": 1.203, "hole_barrier_ev": 3.514, "percent_with_a_gap": 100.0}, "partly_crystallised": false, "strongest_bragg_peak_of_the_cations": 0.186, "closest_pair_across_without_hydrogen": {"atoms": "Se–O", "angstrom": 2.82}, "hydrogens_on_no_anion": 0, "quench_ps": 14.4, "structure_from_learned_potential": {"lattice_angstrom": [[11.424, 0.0, 0.0], [-5.712, 9.894, 0.0], [0.0, 0.0, 26.765]], "sites_fractional": [["W", 0.1403, 0.6459, 0.0577], ["Se", 0.8087, 0.3133, 0.9944], ["Se", 0.8075, 0.3127, 0.1188], ["W", 0.3074, 0.9789, 0.0565], ["Se", 0.9755, 0.6461, 0.9944], ["Se", 0.9733, 0.6469, 0.1191], ["W", 0.1407, 0.1461, 0.0558], ["Se", 0.8082, 0.8139, 0.9937], ["Se", 0.8075, 0.8132, 0.1183], ["W", 0.3087, 0.4812, 0.0558], ["Se", 0.9745, 0.1467, 0.9941], ["Se", 0.9754, 0.146, 0.1187], ["W", 0.474, 0.8128, 0.0567], ["Se", 0.1408, 0.4806, 0.9947], ["Se", 0.1422, 0.4789, 0.119], ["W", 0.4754, 0.3132, 0.0557], ["Se", 0.1412, 0.979, 0.9938], ["Se", 0.1397, 0.9789, 0.1176], ["W", 0.6416, 0.6472, 0.0559], ["Se", 0.3085, 0.3135, 0.9938], ["Se", 0.3082, 0.3141, 0.1168], ["W", 0.8081, 0.9801, 0.0564], ["Se", 0.475, 0.648, 0.9937], ["Se", 0.4751, 0.6464, 0.1184], ["W", 0.6415, 0.1466, 0.0563], ["Se", 0.3051, 0.8106, 0.9958], ["Se", 0.3083, 0.8138, 0.1194], ["W", 0.8088, 0.4799, 0.0566], ["Se", 0.4744, 0.1449, 0.9938], ["Se", 0.4745, 0.1469, 0.1181], ["W", 0.9735, 0.8124, 0.056], ["Se", 0.6426, 0.4802, 0.994], ["Se", 0.6414, 0.4801, 0.1178], ["W", 0.9745, 0.313, 0.0568], ["Se", 0.6408, 0.9793, 0.9945], ["Se", 0.6413, 0.98, 0.1186], ["O", 0.1455, 0.0333, 0.8002], ["Al", 0.4277, 0.2196, 0.7178], ["O", 0.7657, 0.5611, 0.5174], ["N", 0.1493, 0.8894, 0.2902], ["N", 0.344, 0.6072, 0.6293], ["O", 0.7493, 0.0599, 0.6968], ["O", 0.4789, 0.2079, 0.5484], ["O", 0.4186, 0.6951, 0.3824], ["O", 0.054, 0.2553, 0.5163], ["N", 0.4878, 0.8851, 0.6943], ["Al", 0.7424, 0.7785, 0.811], ["O", 0.7854, 0.3483, 0.4682], ["Al", 0.6356, 0.7401, 0.5727], ["O", 0.6216, 0.1018, 0.6167], ["O", 0.8508, 0.8589, 0.2919], ["O", 0.7384, 0.9, 0.7647], ["Al", 0.1411, 0.1773, 0.77], ["N", 0.6721, 0.1658, 0.3891], ["Al", 0.6794, 0.9615, 0.4952], ["Al", 0.1446, 0.2676, 0.2982], ["O", 0.7927, 0.1324, 0.4692], ["Al", 0.9226, 0.3065, 0.4909], ["Al", 0.0017, 0.7216, 0.3884], ["Al", 0.9505, 0.4544, 0.5687], ["Al", 0.7653, 0.8989, 0.3346], ["O", 0.2939, 0.0194, 0.5879], ["O", 0.5932, 0.691, 0.7103], ["O", 0.7277, 0.7859, 0.3886], ["N", 0.2635, 0.2986, 0.5992], ["O", 0.0361, 0.7889, 0.5398], ["Al", 0.5789, 0.9804, 0.3742], ["Al", 0.8128, 0.571, 0.7591], ["Al", 0.1594, 0.953, 0.5448], ["Al", 0.1161, 0.634, 0.4717], ["Al", 0.8084, 0.5133, 0.4646], ["O", 0.9754, 0.6456, 0.4469], ["Al", 0.4773, 0.0413, 0.568], ["Al", 0.0841, 0.2034, 0.5767], ["Al", 0.8924, 0.9475, 0.4183], ["N", 0.5186, 0.1241, 0.7348], ["O", 0.779, 0.4075, 0.784], ["Al", 0.1944, 0.531, 0.2827], ["O", 0.9965, 0.8807, 0.3857], ["O", 0.408, 0.9194, 0.3612], ["O", 0.0578, 0.0385, 0.5568], ["Al", 0.3865, 0.7343, 0.5285], ["Al", 0.4581, 0.7091, 0.8209], ["O", 0.2602, 0.2018, 0.7222], ["O", 0.3732, 0.5919, 0.2762], ["N", 0.5075, 0.1887, 0.8413], ["O", 0.844, 0.2815, 0.5546], ["Al", 0.0493, 0.8438, 0.8182], ["Al", 0.5728, 0.7381, 0.4232], ["O", 0.0924, 0.587, 0.2458], ["O", 0.5601, 0.5929, 0.3256], ["O", 0.5341, 0.5681, 0.5921], ["O", 0.6053, 0.8034, 0.6298], ["O", 0.4414, 0.8535, 0.8037], ["Al", 0.8751, 0.6685, 0.561], ["Al", 0.4125, 0.9244, 0.7492], ["O", 0.2729, 0.1518, 0.2064], ["Al", 0.6055, 0.535, 0.3835], ["Al", 0.4443, 0.4813, 0.2805], ["Al", 0.0096, 0.9206, 0.314], ["O", 0.4181, 0.892, 0.9015], ["O", 0.1614, 0.3665, 0.6837], ["O", 0.2278, 0.3826, 0.4298], ["O", 0.9584, 0.6435, 0.332], ["Al", 0.1489, 0.2343, 0.4683], ["Al", 0.1286, 0.4317, 0.396], ["O", 0.4355, 0.4616, 0.6901], ["O", 0.5233, 0.3609, 0.7582], ["O", 0.3228, 0.2938, 0.4897], ["O", 0.3395, 0.5461, 0.5215], ["Al", 0.2321, 0.0604, 0.26], ["Al", 0.2885, 0.7436, 0.3817], ["Al", 0.1793, 0.5214, 0.6594], ["O", 0.7756, 0.0015, 0.5562], ["O", 0.7322, 0.4944, 0.4051], ["O", 0.1101, 0.6128, 0.6894], ["O", 0.3997, 0.5621, 0.7814], ["N", 0.8681, 0.0523, 0.3706], ["O", 0.0429, 0.4519, 0.6183], ["O", 0.1674, 0.8242, 0.8525], ["Al", 0.2889, 0.3169, 0.6717], ["O", 0.5316, 0.3553, 0.3599], ["O", 0.1102, 0.0982, 0.2941], ["O", 0.24, 0.838, 0.7508], ["O", 0.184, 0.8374, 0.3953], ["Al", 0.8353, 0.1706, 0.4017], ["O", 0.1435, 0.3652, 0.245], ["Al", 0.222, 0.4847, 0.8046], ["Al", 0.3053, 0.8034, 0.853], ["O", 0.6938, 0.6171, 0.7797], ["Al", 0.5246, 0.5288, 0.7499], ["N", 0.5299, 0.567, 0.4374], ["Al", 0.8285, 0.0757, 0.7589], ["O", 0.6037, 0.88, 0.3225], ["O", 0.3782, 0.1162, 0.2983], ["O", 0.2815, 0.0969, 0.382], ["Al", 0.938, 0.5102, 0.6644], ["Al", 0.2925, 0.9693, 0.3417], ["O", 0.1714, 0.3155, 0.8051], ["Al", 0.8852, 0.9363, 0.5394], ["O", 0.5706, 0.0454, 0.5125], ["Al", 0.6432, 0.8633, 0.7054], ["O", 0.9811, 0.694, 0.7768], ["O", 0.8995, 0.5551, 0.601], ["O", 0.9089, 0.3455, 0.7005], ["O", 0.9925, 0.1373, 0.7329], ["Al", 0.1128, 0.6724, 0.7512], ["O", 0.5947, 0.9035, 0.4326], ["O", 0.8185, 0.909, 0.4786], ["Al", 0.9069, 0.3659, 0.7688], ["O", 0.5273, 0.2252, 0.4479], ["O", 0.288, 0.6319, 0.8473], ["O", 0.4293, 0.2457, 0.6545], ["O", 0.8364, 0.2048, 0.7929], ["O", 0.8061, 0.7806, 0.5722], ["Al", 0.4006, 0.1927, 0.4901], ["O", 0.9765, 0.32, 0.4236], ["Al", 0.486, 0.7026, 0.3232], ["Al", 0.3662, 0.2018, 0.5963], ["O", 0.3192, 0.3332, 0.3113], ["Al", 0.5068, 0.6122, 0.6557], ["Al", 0.7875, 0.1364, 0.5919], ["O", 0.1622, 0.5922, 0.4127], ["O", 0.1251, 0.3969, 0.3315], ["Al", 0.604, 0.2719, 0.7862], ["O", 0.082, 0.5064, 0.7797], ["O", 0.9017, 0.8398, 0.8337], ["Al", 0.6001, 0.0735, 0.6841], ["Al", 0.3538, 0.4862, 0.581], ["Al", 0.4396, 0.7965, 0.6349], ["Al", 0.6513, 0.1753, 0.4663], ["O", 0.4843, 0.4246, 0.228], ["Al", 0.0944, 0.7071, 0.2924], ["O", 0.4092, 0.8559, 0.5787], ["Al", 0.9841, 0.2439, 0.6838], ["Al", 0.636, 0.3107, 0.395], ["O", 0.8327, 0.548, 0.6971], ["O", 0.2501, 0.024, 0.4856], ["Al", 0.1627, 0.988, 0.4259], ["O", 0.5633, 0.7858, 0.5211], ["O", 0.0691, 0.0721, 0.4431], ["O", 0.2223, 0.6793, 0.3193], ["O", 0.9508, 0.1753, 0.6212], ["O", 0.2779, 0.7507, 0.4893], ["Al", 0.3772, 0.4681, 0.4686], ["O", 0.6065, 0.7482, 0.8481], ["Al", 0.376, 0.2326, 0.3406], ["O", 0.0282, 0.4906, 0.5098], ["H", 0.3571, 0.2372, 0.2089], ["H", 0.1658, 0.3565, 0.2109], ["H", 0.039, 0.5472, 0.2162], ["H", 0.5566, 0.4769, 0.205], ["H", 0.5055, 0.8998, 0.8985], ["H", 0.2383, 0.0643, 0.8103], ["H", 0.4946, 0.2418, 0.8689], ["H", 0.5091, 0.1093, 0.8575]]}, "structure_after_r2scan": {"lattice_angstrom": [[11.424, 0.0, 0.0], [-5.712, 9.894, 0.0], [0.0, 0.0, 26.765]], "sites_fractional": [["W", 0.1035, 0.6222, 0.0505], ["Se", 0.7717, 0.289, 0.987], ["Se", 0.7711, 0.289, 0.112], ["W", 0.2709, 0.9556, 0.0497], ["Se", 0.9386, 0.6226, 0.9871], ["Se", 0.9368, 0.6223, 0.1125], ["W", 0.1045, 0.1226, 0.0495], ["Se", 0.7718, 0.7899, 0.9868], ["Se", 0.771, 0.7885, 0.1121], ["W", 0.2722, 0.4573, 0.049], ["Se", 0.9377, 0.1222, 0.9871], ["Se", 0.9389, 0.1226, 0.1124], ["W", 0.4373, 0.7889, 0.0497], ["Se", 0.1038, 0.4564, 0.9874], ["Se", 0.105, 0.455, 0.1122], ["W", 0.4376, 0.2886, 0.0492], ["Se", 0.1045, 0.9556, 0.9869], ["Se", 0.1036, 0.9553, 0.1118], ["W", 0.6046, 0.6236, 0.0491], ["Se", 0.2712, 0.2894, 0.9867], ["Se", 0.2713, 0.2912, 0.111], ["W", 0.7724, 0.9559, 0.0501], ["Se", 0.4383, 0.6242, 0.9864], ["Se", 0.4381, 0.6226, 0.1119], ["W", 0.6047, 0.1227, 0.0494], ["Se", 0.2685, 0.7869, 0.9881], ["Se", 0.2712, 0.7896, 0.1126], ["W", 0.772, 0.4559, 0.0494], ["Se", 0.4373, 0.1214, 0.9868], ["Se", 0.4386, 0.1226, 0.1116], ["W", 0.9375, 0.7888, 0.0495], ["Se", 0.6049, 0.456, 0.9869], ["Se", 0.6048, 0.4563, 0.111], ["W", 0.9376, 0.2884, 0.0497], ["Se", 0.6061, 0.9554, 0.988], ["Se", 0.6047, 0.9561, 0.112], ["O", 0.1532, 0.0404, 0.8039], ["Al", 0.4363, 0.2249, 0.7205], ["O", 0.7754, 0.5667, 0.5187], ["N", 0.1553, 0.8916, 0.2914], ["N", 0.3528, 0.6144, 0.6312], ["O", 0.7598, 0.0668, 0.6992], ["O", 0.4893, 0.2149, 0.5502], ["O", 0.4281, 0.7015, 0.383], ["O", 0.0628, 0.2607, 0.5177], ["N", 0.4985, 0.8936, 0.6965], ["Al", 0.7501, 0.7839, 0.8134], ["O", 0.7939, 0.3527, 0.4703], ["Al", 0.6442, 0.7462, 0.5747], ["O", 0.632, 0.1092, 0.6187], ["O", 0.8598, 0.8643, 0.2935], ["O", 0.7474, 0.9062, 0.7671], ["Al", 0.1507, 0.1846, 0.7732], ["N", 0.6806, 0.1701, 0.39], ["Al", 0.6894, 0.9673, 0.4967], ["Al", 0.1521, 0.2713, 0.2994], ["O", 0.8016, 0.1378, 0.4702], ["Al", 0.9315, 0.3114, 0.4926], ["Al", 0.0103, 0.7258, 0.3895], ["Al", 0.9595, 0.4606, 0.5706], ["Al", 0.7755, 0.9068, 0.3356], ["O", 0.3028, 0.0265, 0.5893], ["O", 0.6018, 0.6982, 0.7125], ["O", 0.7379, 0.7957, 0.3902], ["N", 0.2734, 0.3055, 0.6009], ["O", 0.0432, 0.7965, 0.5406], ["Al", 0.586, 0.9842, 0.3756], ["Al", 0.8207, 0.5766, 0.7611], ["Al", 0.1686, 0.9595, 0.5463], ["Al", 0.1247, 0.6387, 0.473], ["Al", 0.8161, 0.5171, 0.4658], ["O", 0.9832, 0.6486, 0.4479], ["Al", 0.4885, 0.0486, 0.5698], ["Al", 0.0935, 0.2101, 0.5784], ["Al", 0.9016, 0.9532, 0.4193], ["N", 0.5292, 0.1317, 0.7375], ["O", 0.7879, 0.414, 0.7864], ["Al", 0.2019, 0.5342, 0.2831], ["O", 0.0057, 0.8854, 0.3871], ["O", 0.4157, 0.9238, 0.3615], ["O", 0.0674, 0.0456, 0.5582], ["Al", 0.3955, 0.7412, 0.5306], ["Al", 0.466, 0.7151, 0.8232], ["O", 0.2693, 0.209, 0.7253], ["O", 0.3814, 0.5965, 0.2772], ["N", 0.5153, 0.2001, 0.8443], ["O", 0.8543, 0.287, 0.5566], ["Al", 0.0559, 0.8499, 0.8204], ["Al", 0.5817, 0.7432, 0.4238], ["O", 0.0978, 0.5875, 0.2469], ["O", 0.5671, 0.5956, 0.3269], ["O", 0.5426, 0.5745, 0.5942], ["O", 0.6133, 0.8092, 0.6316], ["O", 0.4509, 0.8602, 0.806], ["Al", 0.8834, 0.6744, 0.5625], ["Al", 0.4223, 0.9317, 0.7516], ["O", 0.266, 0.1366, 0.2029], ["Al", 0.6096, 0.5342, 0.3843], ["Al", 0.4518, 0.4851, 0.2806], ["Al", 0.0186, 0.9258, 0.3152], ["O", 0.4251, 0.9059, 0.902], ["O", 0.1706, 0.3719, 0.6855], ["O", 0.2365, 0.3884, 0.4318], ["O", 0.9664, 0.645, 0.3337], ["Al", 0.1581, 0.2393, 0.4698], ["Al", 0.1377, 0.4367, 0.3974], ["O", 0.4441, 0.4687, 0.6919], ["O", 0.5328, 0.3683, 0.7599], ["O", 0.3323, 0.2986, 0.491], ["O", 0.3493, 0.5526, 0.5235], ["Al", 0.2378, 0.0601, 0.2592], ["Al", 0.2963, 0.7477, 0.382], ["Al", 0.1882, 0.5274, 0.6618], ["O", 0.7862, 0.0085, 0.5577], ["O", 0.7374, 0.4959, 0.4067], ["O", 0.1193, 0.6193, 0.6917], ["O", 0.407, 0.5678, 0.7834], ["N", 0.8802, 0.06, 0.3716], ["O", 0.0516, 0.459, 0.6205], ["O", 0.1729, 0.8274, 0.8535], ["Al", 0.2989, 0.322, 0.674], ["O", 0.538, 0.3558, 0.3604], ["O", 0.1199, 0.1028, 0.2952], ["O", 0.2498, 0.8439, 0.7523], ["O", 0.1929, 0.8415, 0.3964], ["Al", 0.8453, 0.1769, 0.4026], ["O", 0.1515, 0.3682, 0.2463], ["Al", 0.23, 0.492, 0.8073], ["Al", 0.3122, 0.8094, 0.8549], ["O", 0.7024, 0.6236, 0.7814], ["Al", 0.5332, 0.5352, 0.752], ["N", 0.5382, 0.5719, 0.4382], ["Al", 0.8385, 0.0816, 0.7615], ["O", 0.6127, 0.8853, 0.3238], ["O", 0.3843, 0.1185, 0.2976], ["O", 0.2897, 0.1, 0.382], ["Al", 0.9478, 0.5158, 0.6664], ["Al", 0.2996, 0.9725, 0.3416], ["O", 0.1787, 0.3227, 0.8081], ["Al", 0.895, 0.9421, 0.5409], ["O", 0.5808, 0.0515, 0.5142], ["Al", 0.652, 0.8703, 0.7081], ["O", 0.9887, 0.7017, 0.7779], ["O", 0.9096, 0.5629, 0.6027], ["O", 0.9192, 0.3517, 0.703], ["O", 0.0024, 0.1429, 0.7353], ["Al", 0.121, 0.6795, 0.7535], ["O", 0.6024, 0.9084, 0.4343], ["O", 0.829, 0.9159, 0.48], ["Al", 0.9155, 0.372, 0.7714], ["O", 0.5358, 0.229, 0.4493], ["O", 0.296, 0.6389, 0.8493], ["O", 0.433, 0.2492, 0.6571], ["O", 0.8458, 0.2108, 0.7952], ["O", 0.8142, 0.7864, 0.5736], ["Al", 0.4102, 0.1978, 0.4918], ["O", 0.9853, 0.3264, 0.4252], ["Al", 0.4951, 0.7074, 0.3238], ["Al", 0.3759, 0.2089, 0.598], ["O", 0.3269, 0.3379, 0.3124], ["Al", 0.5158, 0.6197, 0.6579], ["Al", 0.7977, 0.1422, 0.5942], ["O", 0.1724, 0.5977, 0.4143], ["O", 0.1345, 0.4017, 0.3329], ["Al", 0.6127, 0.2796, 0.7888], ["O", 0.0897, 0.5134, 0.782], ["O", 0.9092, 0.8465, 0.836], ["Al", 0.6108, 0.0814, 0.6866], ["Al", 0.3628, 0.4929, 0.5833], ["Al", 0.4486, 0.8041, 0.6372], ["Al", 0.6604, 0.1799, 0.4676], ["O", 0.4875, 0.4226, 0.2291], ["Al", 0.0996, 0.7084, 0.2927], ["O", 0.4193, 0.8637, 0.5806], ["Al", 0.9934, 0.2494, 0.6862], ["Al", 0.643, 0.3124, 0.3957], ["O", 0.841, 0.551, 0.6993], ["O", 0.2596, 0.0295, 0.487], ["Al", 0.173, 0.9931, 0.4269], ["O", 0.5724, 0.7924, 0.5231], ["O", 0.0798, 0.078, 0.4439], ["O", 0.2291, 0.6826, 0.3201], ["O", 0.9611, 0.1817, 0.6233], ["O", 0.2854, 0.7556, 0.4916], ["Al", 0.3863, 0.4737, 0.4705], ["O", 0.6139, 0.752, 0.85], ["Al", 0.3825, 0.2348, 0.3398], ["O", 0.0371, 0.4958, 0.5115], ["H", 0.3493, 0.2225, 0.2012], ["H", 0.1657, 0.3558, 0.2116], ["H", 0.047, 0.5477, 0.2168], ["H", 0.5524, 0.4694, 0.2031], ["H", 0.517, 0.9295, 0.8953], ["H", 0.244, 0.0722, 0.8168], ["H", 0.5058, 0.2579, 0.8709], ["H", 0.5113, 0.1197, 0.862]]}, "definitions": "The barrier for holes is the channel's valence edge less the insulator's, and that for electrons is the insulator's conduction edge less the channel's. By our own rule, the glass's valence edge passes over one filled level for every 20 anions, which in oxides usually puts it 0.2 to 0.7 eV under the highest, and with nitrogen can put it further. Its conduction edge passes over up to as many empty levels that are spread over fewer than ten atoms.", "run_times": ["r²SCAN and HSE06 on the channel in our DFT code, 2 runs (3 to 12 atoms): 24 to 45 s each on 16 vCPUs (AMD EPYC, Intel Xeon).", "melt, quench and vibrations of the glass with PET-MAD, 6 runs (124 atoms): 1,336 to 3,092 s each on 4 vCPUs (AMD EPYC, Intel Xeon).", "r²SCAN relaxation of the glass in our DFT code, 6 runs (124 atoms): 96 to 401 s each on 16 vCPUs (AMD EPYC, Intel Xeon).", "levels of the glass in our DFT code, once with HSE06 and twice with dielectric-dependent PBE0, 6 runs (124 atoms): 102 to 258 s each on 16 vCPUs (AMD EPYC, Intel Xeon).", "melt and quench of the film with PET-MAD, 16 runs (160 atoms): 1,714 to 3,637 s each on 4 vCPUs (AMD EPYC).", "relaxation of the sheet on the film with PET-MAD and D3, 16 runs (196 atoms): 325 to 859 s each on 4 vCPUs (AMD EPYC, Intel Xeon).", "r²SCAN+rVV10 relaxation of the stack in our DFT code, 16 runs (196 atoms): 58 to 157 s each on 16 vCPUs (AMD EPYC, Intel Xeon)."]}